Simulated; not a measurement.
{"formula": "Mg3BN3", "space_group": "P6_3/mmc", "property": "point defect", "of": {"defect": "Mg vacancy", "site": ["Mg", "4f", "1/3", "2/3", 0.1227]}, "method": {"name": "HSE06 supercell at one k-point, with the atoms held where r²SCAN left them after a search in PBEsol, and corrected for its size", "program": "VASP 6.6.1, with our DFT code for the band gap and the permittivities, and pydefect 0.10.1 for the correction", "known_error": "This sort of defect wasn't checked systematically, but donors' levels deeper than 0.1 eV were 0.3 eV from measured ones on average, and anion vacancies' 0.5 eV."}, "notes": ["The remaining notes are on the crystal's structure and ground state.", "The gap in r²SCAN is typically 20 to 30% too narrow, by our tests."], "caution": "Some of these results are doubtful; see the notes after them.", "values": {"stable_charges": null, "transition_levels": null}, "structure": {"cell": {"a": 3.535, "c": 16.006}, "sites": [["Mg", "2b", 0, 0, 0.25], ["Mg", "4f", "1/3", "2/3", 0.1227], ["B", "2a", 0, 0, 0], ["N", "2c", "1/3", "2/3", 0.25], ["N", "4e", 0, 0, 0.0837]], "relaxed_in": "r²SCAN", "starting_structure": "a measured one from the Crystallography Open Database"}, "ground_state": {"method": "r²SCAN", "program": "our DFT code", "energy_above_hull_meV_per_atom": 16, "magnetic_order": "none"}, "notes_on_the_results": {"notes": ["Charges from +2 to −2 were calculated, in a supercell of 126 atoms whose images lie 10.6 Å apart. There, at one mean-value k-point, away from Γ, VASP relaxed 24 defect structures with PBEsol, and then, with r²SCAN, the best at each charge that the defect held. A relaxation stops, often at its first step in the second functional, once it is predicted to gain under 4 meV more in the first or 8 meV in the second, and that gain is counted. One that runs out of steps may have up to 50 meV left. The size correction (after Kumagai and Oba) uses a static permittivity of 6.3 to 13.6 by axis. Of two sites it is on the one that is lowest at a charge of −2, by 1.85 eV in PBEsol. Its other charges were started only there, and on another site its levels may differ.", "VASP then ran HSE06 on three of the defect's structures and on the perfect cell, with the atoms held. Those are the states that were stable in r²SCAN or might become so, and the hybrid hasn't tested any other charge. The valence-band top is the perfect cell's highest level, moved by r²SCAN's step from its k-point to the true top, and the gap of 2.5 eV is HSE06's by our DFT code.", "Its levels in HSE06 aren't settled, since not every run finished soundly.", "Counting from the valence-band top, the study from r²SCAN's energies, in the same gap, has (0/−1) at 0.39 eV; (−1/−2) at 1.69 eV.", "These further numbers aren't settled. By HSE06's own states, at −1 and −2, (−1/−2) lies 0.94 eV below the conduction-band bottom.", "The remaining notes are on the crystal's structure and ground state.", "Only estimates put some other structures of this formula higher, so one may still be lower. They rest partly on a stored DFT result in our DFT code's r²SCAN+rVV10, shifted by a fit to the scale of our DFT code's r²SCAN, and partly on a structure that a learned potential relaxed, and DFT didn't."]}, "run_times": {"this_property": ["Our DFT code, r²SCAN single point (14 atoms, 98 k-points): 6 s on 4 vCPUs (AMD EPYC).", "Our DFT code, HSE06 single point (14 atoms, 98 k-points): 17 s on 16 vCPUs (AMD EPYC).", "Our DFT code, r²SCAN single point with band energies (14 atoms, 128 k-points, bands at 4 k-points): 8 s on 4 vCPUs (AMD EPYC).", "Our DFT code, r²SCAN DFPT Γ-point phonons, permittivity and Born charges with their ground state (14 atoms, 128 k-points, further k-points of its own for the field's response): 18 s on 16 vCPUs (AMD EPYC).", "pydefect, finite-size charge corrections, 21 runs: 2 to 4 s each on 4 vCPUs (AMD EPYC), summing to 54 s.", "Its runs, timed or not, include those on the perfect crystal, and the semilocal search for the defect's structures."]}}